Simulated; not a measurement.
{"material": "amorphous Ga₀.₉Hf₀.₁O₁.₅₅ on GaN", "family": "amorphous insulators on GaN and silicon carbide", "design": {"channel": "GaN", "host": "Ga", "guest": "Hf", "share": 0.1, "nitrogen": 0}, "what": "one periodic stack of amorphous Ga₀.₉Hf₀.₁O₁.₅₅ and GaN(0001), with two interfaces", "formula": "Ga164Hf5H18N120O85", "method": "Quenched from the melt with the learned potential PET-MAD, and partly relaxed in r²SCAN with the channel's inner planes held. The barriers use this stack's line-up, HSE06 edges for the channel, and dielectric-dependent PBE0 edges for the vibrating glass. The channel is two mirrored halves, whose backs are capped with hydrogen and face each other across a gap.", "check_against_measurements": {"summary": "Barriers for holes were compared with 18 photoemission values from three groups, mostly of simple oxides on GaN. A change of insulator within one group's values was 0.63 eV off, against 1.03 eV for predicting no change, but among the metal oxides alone it was hardly better than predicting no change. Barriers for electrons failed the same check (1.6 eV off, no better than no change), and oxynitrides, the interface's own dipole and the other properties are unchecked.", "properties": {"barrier for holes": {"bar": "missed, with an error in a change of 0.63 eV, where 0.5 was allowed and predicting no change gives 1.03", "least_change_taken_as_resolved": "0.65 eV"}}, "failed": {"barrier for electrons": "an error in a change of 1.63 eV, against a bar of 0.50 and 1.60 for predicting no change"}}, "known_limit": "Against 12 measured cases on GaN and SiC, ten of this method's conduction edges were within about 0.8 eV, as often high as low. MgO's was about 3 eV too low, and that of an oxide of Al and Ti 1.5 eV too high. So a change in the barrier for electrons between insulators was no better than predicting none.", "caveats": ["By our own rule, a cell is partly crystallised if its cations' strongest Bragg peak is over half a perfect crystal's. Glassy ones have 0.15 to 0.4 of it, and some lie between.", "The hybrid's gaps of these glasses can miss those of real films by about 2 eV either way. Silica's is 9.9 eV against a measured 8.9 (Afanas'ev and Stesmans, 2000), and MgO's barriers on GaN are 2.3 eV for holes and 0.1 for electrons, against a measured 1.2 and 2.8 (Supardan and colleagues, 2019)."], "against_photoemission": "This very pair wasn't compared. In the check's Ga₂O₃ on GaN, the insulator's conduction edge over the channel's valence edge is 0.38 eV below one group's measured value, and the barrier for holes is within 0.1 eV of one group's measured value. This design may miss by another amount.", "quench_ps": 14.1, "partly_crystallised": false, "strongest_bragg_peak_of_the_cations": 0.24, "barriers_ev": {"electrons": 0.636, "holes": 1.082}, "r2scan_gap_at_one_k_point_ev": 2.401, "largest_force_left_ev_angstrom": 1.234, "structure_from_learned_potential": {"lattice_angstrom": [[9.567, 5.524, 0.0], [-9.567, 5.524, 0.0], [0.0, 0.0, 47.737]], "sites_fractional": [["Ga", 0.0016, 0.4995, 0.5872], ["Ga", 0.1644, 0.8346, 0.5868], ["Ga", 0.0044, 0.0038, 0.5886], ["Ga", 0.1678, 0.3342, 0.5874], ["Ga", 0.3331, 0.6661, 0.588], ["Ga", 0.3366, 0.1744, 0.5867], ["Ga", 0.5055, 0.5046, 0.5878], ["Ga", 0.6607, 0.8324, 0.5868], ["Ga", 0.4961, 0.0017, 0.5869], ["Ga", 0.6689, 0.3365, 0.5863], ["Ga", 0.8335, 0.6706, 0.587], ["Ga", 0.8332, 0.1693, 0.588], ["N", 0.1671, 0.6674, 0.5744], ["N", 0.3318, 0.0041, 0.5743], ["N", 0.1675, 0.169, 0.574], ["N", 0.3362, 0.501, 0.5746], ["N", 0.495, 0.8348, 0.5739], ["N", 0.5034, 0.3375, 0.5735], ["N", 0.6678, 0.6702, 0.5733], ["N", 0.8337, 0.0007, 0.5759], ["N", 0.6649, 0.1666, 0.5739], ["N", 0.8369, 0.5042, 0.5744], ["N", 0.9998, 0.8367, 0.5738], ["N", 0.0003, 0.3322, 0.5738], ["Ga", 0.1669, 0.6666, 0.5335], ["Ga", 0.3332, 0.0007, 0.5333], ["Ga", 0.1665, 0.1668, 0.5333], ["Ga", 0.334, 0.5001, 0.5336], ["Ga", 0.4991, 0.8332, 0.5332], ["Ga", 0.5005, 0.3342, 0.533], ["Ga", 0.6667, 0.6669, 0.533], ["Ga", 0.8337, 0.0001, 0.5341], ["Ga", 0.6665, 0.1665, 0.5332], ["Ga", 0.8341, 0.5009, 0.5333], ["Ga", 0.9998, 0.834, 0.5332], ["Ga", 0.0, 0.3329, 0.5332], ["N", 0.0, 0.5, 0.5199], ["N", 0.1667, 0.8333, 0.5199], ["N", 0.0, 0.0, 0.5199], ["N", 0.1667, 0.3333, 0.5199], ["N", 0.3333, 0.6667, 0.5199], ["N", 0.3333, 0.1667, 0.5199], ["N", 0.5, 0.5, 0.5199], ["N", 0.6667, 0.8333, 0.5199], ["N", 0.5, 0.0, 0.5199], ["N", 0.6667, 0.3333, 0.5199], ["N", 0.8333, 0.6667, 0.5199], ["N", 0.8333, 0.1667, 0.5199], ["Ga", 0.0, 0.5, 0.4789], ["Ga", 0.1667, 0.8333, 0.4789], ["Ga", 0.0, 0.0, 0.4789], ["Ga", 0.1667, 0.3333, 0.4789], ["Ga", 0.3333, 0.6667, 0.4789], ["Ga", 0.3333, 0.1667, 0.4789], ["Ga", 0.5, 0.5, 0.4789], ["Ga", 0.6667, 0.8333, 0.4789], ["Ga", 0.5, 0.0, 0.4789], ["Ga", 0.6667, 0.3333, 0.4789], ["Ga", 0.8333, 0.6667, 0.4789], ["Ga", 0.8333, 0.1667, 0.4789], ["N", 0.1667, 0.6667, 0.4655], ["N", 0.3333, 1.0, 0.4655], ["N", 0.1667, 0.1667, 0.4655], ["N", 0.3333, 0.5, 0.4655], ["N", 0.5, 0.8333, 0.4655], ["N", 0.5, 0.3333, 0.4655], ["N", 0.6667, 0.6667, 0.4655], ["N", 0.8333, 1.0, 0.4655], ["N", 0.6667, 0.1667, 0.4655], ["N", 0.8333, 0.5, 0.4655], ["N", 0.0, 0.8333, 0.4655], ["N", 1.0, 0.3333, 0.4655], ["Ga", 0.1667, 0.6667, 0.4245], ["Ga", 0.3333, 1.0, 0.4245], ["Ga", 0.1667, 0.1667, 0.4245], ["Ga", 0.3333, 0.5, 0.4245], ["Ga", 0.5, 0.8333, 0.4245], ["Ga", 0.5, 0.3333, 0.4245], ["Ga", 0.6667, 0.6667, 0.4245], ["Ga", 0.8333, 1.0, 0.4245], ["Ga", 0.6667, 0.1667, 0.4245], ["Ga", 0.8333, 0.5, 0.4245], ["Ga", 0.0, 0.8333, 0.4245], ["Ga", 1.0, 0.3333, 0.4245], ["N", 0.0, 0.5, 0.4111], ["N", 0.1667, 0.8333, 0.4111], ["N", 0.0, 0.0, 0.4111], ["N", 0.1667, 0.3333, 0.4111], ["N", 0.3333, 0.6667, 0.4111], ["N", 0.3333, 0.1667, 0.4111], ["N", 0.5, 0.5, 0.4111], ["N", 0.6667, 0.8333, 0.4111], ["N", 0.5, 0.0, 0.4111], ["N", 0.6667, 0.3333, 0.4111], ["N", 0.8333, 0.6667, 0.4111], ["N", 0.8333, 0.1667, 0.4111], ["Ga", 0.0, 0.5, 0.3701], ["Ga", 0.1667, 0.8333, 0.3701], ["Ga", 0.0, 0.0, 0.3701], ["Ga", 0.1667, 0.3333, 0.3701], ["Ga", 0.3333, 0.6667, 0.3701], ["Ga", 0.3333, 0.1667, 0.3701], ["Ga", 0.5, 0.5, 0.3701], ["Ga", 0.6667, 0.8333, 0.3701], ["Ga", 0.5, 0.0, 0.3701], ["Ga", 0.6667, 0.3333, 0.3701], ["Ga", 0.8333, 0.6667, 0.3701], ["Ga", 0.8333, 0.1667, 0.3701], ["N", 0.1667, 0.6667, 0.3567], ["N", 0.3333, 1.0, 0.3567], ["N", 0.1667, 0.1667, 0.3567], ["N", 0.3333, 0.5, 0.3567], ["N", 0.5, 0.8333, 0.3567], ["N", 0.5, 0.3333, 0.3567], ["N", 0.6667, 0.6667, 0.3567], ["N", 0.8333, 1.0, 0.3567], ["N", 0.6667, 0.1667, 0.3567], ["N", 0.8333, 0.5, 0.3567], ["N", 0.0, 0.8333, 0.3567], ["N", 1.0, 0.3333, 0.3567], ["H", 0.3333, 1.0, 0.3354], ["H", 0.1667, 0.1667, 0.3354], ["H", 0.3333, 0.5, 0.3354], ["H", 0.5, 0.8333, 0.3354], ["H", 0.6667, 0.6667, 0.3354], ["H", 0.6667, 0.1667, 0.3354], ["H", 0.8333, 0.5, 0.3354], ["H", 0.0, 0.8333, 0.3354], ["H", 1.0, 0.3333, 0.3354], ["Ga", 0.9973, 0.4929, 0.0012], ["Ga", 0.1662, 0.8274, 0.0029], ["Ga", 0.0005, 0.999, 0.002], ["Ga", 0.1638, 0.3249, 0.0002], ["Ga", 0.3334, 0.6632, 0.9984], ["Ga", 0.3366, 0.1614, 0.001], ["Ga", 0.5, 0.4994, 0.9996], ["Ga", 0.6678, 0.8351, 0.0004], ["Ga", 0.5011, 0.9959, 0.9991], ["Ga", 0.6649, 0.3323, 0.0002], ["Ga", 0.8353, 0.6653, 0.0017], ["Ga", 0.8326, 0.163, 0.999], ["N", 0.1657, 0.6591, 0.0133], ["N", 0.3355, 0.9952, 0.014], ["N", 0.171, 0.1631, 0.014], ["N", 0.3306, 0.4953, 0.0126], ["N", 0.4974, 0.8298, 0.0135], ["N", 0.4987, 0.3324, 0.0136], ["N", 0.6676, 0.6663, 0.013], ["N", 0.8341, 0.0003, 0.0139], ["N", 0.666, 0.1647, 0.0124], ["N", 0.8328, 0.4972, 0.0141], ["N", 0.0005, 0.8315, 0.0148], ["N", 0.9981, 0.3274, 0.0138], ["Ga", 0.1671, 0.665, 0.0544], ["Ga", 0.3345, 0.9999, 0.0547], ["Ga", 0.1677, 0.1667, 0.0547], ["Ga", 0.3329, 0.4995, 0.0538], ["Ga", 0.4992, 0.8329, 0.0541], ["Ga", 0.5, 0.3337, 0.0544], ["Ga", 0.6666, 0.6667, 0.0542], ["Ga", 0.8332, 0.0004, 0.0545], ["Ga", 0.6667, 0.1663, 0.0538], ["Ga", 0.8333, 0.4995, 0.0547], ["Ga", 0.9999, 0.8332, 0.0552], ["Ga", 0.9996, 0.3321, 0.0544], ["N", 0.0, 0.5, 0.0678], ["N", 0.1667, 0.8333, 0.0678], ["N", 0.0, 0.0, 0.0678], ["N", 0.1667, 0.3333, 0.0678], ["N", 0.3333, 0.6667, 0.0678], ["N", 0.3333, 0.1667, 0.0678], ["N", 0.5, 0.5, 0.0678], ["N", 0.6667, 0.8333, 0.0678], ["N", 0.5, 0.0, 0.0678], ["N", 0.6667, 0.3333, 0.0678], ["N", 0.8333, 0.6667, 0.0678], ["N", 0.8333, 0.1667, 0.0678], ["Ga", 0.0, 0.5, 0.1088], ["Ga", 0.1667, 0.8333, 0.1088], ["Ga", 0.0, 0.0, 0.1088], ["Ga", 0.1667, 0.3333, 0.1088], ["Ga", 0.3333, 0.6667, 0.1088], ["Ga", 0.3333, 0.1667, 0.1088], ["Ga", 0.5, 0.5, 0.1088], ["Ga", 0.6667, 0.8333, 0.1088], ["Ga", 0.5, 0.0, 0.1088], ["Ga", 0.6667, 0.3333, 0.1088], ["Ga", 0.8333, 0.6667, 0.1088], ["Ga", 0.8333, 0.1667, 0.1088], ["N", 0.1667, 0.6667, 0.1222], ["N", 0.3333, 1.0, 0.1222], ["N", 0.1667, 0.1667, 0.1222], ["N", 0.3333, 0.5, 0.1222], ["N", 0.5, 0.8333, 0.1222], ["N", 0.5, 0.3333, 0.1222], ["N", 0.6667, 0.6667, 0.1222], ["N", 0.8333, 1.0, 0.1222], ["N", 0.6667, 0.1667, 0.1222], ["N", 0.8333, 0.5, 0.1222], ["N", 0.0, 0.8333, 0.1222], ["N", 1.0, 0.3333, 0.1222], ["Ga", 0.1667, 0.6667, 0.1632], ["Ga", 0.3333, 1.0, 0.1632], ["Ga", 0.1667, 0.1667, 0.1632], ["Ga", 0.3333, 0.5, 0.1632], ["Ga", 0.5, 0.8333, 0.1632], ["Ga", 0.5, 0.3333, 0.1632], ["Ga", 0.6667, 0.6667, 0.1632], ["Ga", 0.8333, 1.0, 0.1632], ["Ga", 0.6667, 0.1667, 0.1632], ["Ga", 0.8333, 0.5, 0.1632], ["Ga", 0.0, 0.8333, 0.1632], ["Ga", 1.0, 0.3333, 0.1632], ["N", 0.0, 0.5, 0.1766], ["N", 0.1667, 0.8333, 0.1766], ["N", 0.0, 0.0, 0.1766], ["N", 0.1667, 0.3333, 0.1766], ["N", 0.3333, 0.6667, 0.1766], ["N", 0.3333, 0.1667, 0.1766], ["N", 0.5, 0.5, 0.1766], ["N", 0.6667, 0.8333, 0.1766], ["N", 0.5, 0.0, 0.1766], ["N", 0.6667, 0.3333, 0.1766], ["N", 0.8333, 0.6667, 0.1766], ["N", 0.8333, 0.1667, 0.1766], ["Ga", 0.0, 0.5, 0.2176], ["Ga", 0.1667, 0.8333, 0.2176], ["Ga", 0.0, 0.0, 0.2176], ["Ga", 0.1667, 0.3333, 0.2176], ["Ga", 0.3333, 0.6667, 0.2176], ["Ga", 0.3333, 0.1667, 0.2176], ["Ga", 0.5, 0.5, 0.2176], ["Ga", 0.6667, 0.8333, 0.2176], ["Ga", 0.5, 0.0, 0.2176], ["Ga", 0.6667, 0.3333, 0.2176], ["Ga", 0.8333, 0.6667, 0.2176], ["Ga", 0.8333, 0.1667, 0.2176], ["N", 0.1667, 0.6667, 0.231], ["N", 0.3333, 1.0, 0.231], ["N", 0.1667, 0.1667, 0.231], ["N", 0.3333, 0.5, 0.231], ["N", 0.5, 0.8333, 0.231], ["N", 0.5, 0.3333, 0.231], ["N", 0.6667, 0.6667, 0.231], ["N", 0.8333, 1.0, 0.231], ["N", 0.6667, 0.1667, 0.231], ["N", 0.8333, 0.5, 0.231], ["N", 0.0, 0.8333, 0.231], ["N", 1.0, 0.3333, 0.231], ["H", 0.3333, 1.0, 0.2524], ["H", 0.1667, 0.1667, 0.2524], ["H", 0.3333, 0.5, 0.2524], ["H", 0.5, 0.8333, 0.2524], ["H", 0.6667, 0.6667, 0.2524], ["H", 0.6667, 0.1667, 0.2524], ["H", 0.8333, 0.5, 0.2524], ["H", 0.0, 0.8333, 0.2524], ["H", 1.0, 0.3333, 0.2524], ["Ga", 0.1311, 0.1318, 0.7373], ["Ga", 0.5143, 0.6389, 0.7101], ["Ga", 0.7135, 0.5406, 0.8985], ["O", 0.4085, 0.0794, 0.8144], ["O", 0.4985, 0.0444, 0.7152], ["O", 0.8266, 0.8405, 0.6655], ["O", 0.902, 0.6183, 0.7204], ["O", 0.1173, 0.4395, 0.9187], ["O", 0.8643, 0.4936, 0.7712], ["O", 0.3654, 0.1549, 0.9621], ["O", 0.8224, 0.1614, 0.9591], ["O", 0.354, 0.2183, 0.625], ["O", 0.1595, 0.5011, 0.6814], ["Ga", 0.9855, 0.8447, 0.6451], ["Ga", 0.2036, 0.9752, 0.7032], ["Ga", 0.576, 0.2075, 0.894], ["Ga", 0.1006, 0.8746, 0.8473], ["O", 0.8666, 0.5354, 0.9105], ["O", 0.901, 0.4882, 0.6733], ["O", 0.8039, 0.0775, 0.7103], ["Ga", 0.2671, 0.3823, 0.8371], ["O", 0.0504, 0.7941, 0.6756], ["Ga", 0.3517, 0.891, 0.879], ["Hf", 0.7584, 0.7582, 0.8393], ["Ga", 0.5783, 0.1129, 0.8253], ["O", 0.6615, 0.8533, 0.9628], ["O", 0.5699, 0.359, 0.9102], ["O", 0.0325, 0.9532, 0.72], ["Ga", 0.7589, 0.9138, 0.6918], ["O", 0.0854, 0.2289, 0.8287], ["O", 0.5004, 0.9984, 0.9594], ["O", 0.2996, 0.282, 0.927], ["O", 0.2971, 0.5597, 0.8339], ["O", 0.4804, 0.9916, 0.6266], ["Ga", 0.4784, 0.3379, 0.9442], ["Ga", 0.6524, 0.0629, 0.6459], ["Ga", 0.3077, 0.9275, 0.648], ["O", 0.0447, 0.0199, 0.6274], ["O", 0.1658, 0.2257, 0.6796], ["O", 0.6023, 0.8787, 0.9132], ["O", 0.0155, 0.5602, 0.8154], ["Ga", 0.2549, 0.3927, 0.9061], ["O", 0.3837, 0.5831, 0.9091], ["O", 0.9681, 0.4572, 0.9625], ["O", 0.5961, 0.4049, 0.738], ["O", 0.8115, 0.1795, 0.6261], ["Ga", 0.4715, 0.7295, 0.8258], ["O", 0.2105, 0.3108, 0.8725], ["O", 0.6136, 0.8005, 0.6241], ["O", 0.3373, 0.805, 0.6704], ["O", 0.3953, 0.0533, 0.9003], ["Ga", 0.1918, 0.1791, 0.6455], ["Ga", 0.0113, 0.9288, 0.7876], ["O", 0.6163, 0.9241, 0.6712], ["O", 0.1184, 0.1106, 0.7765], ["O", 0.9402, 0.8643, 0.8621], ["O", 0.2133, 0.8217, 0.7175], ["O", 0.9082, 0.7732, 0.7665], ["O", 0.5191, 0.9725, 0.8599], ["O", 0.5498, 0.5154, 0.6256], ["O", 0.7598, 0.6061, 0.8142], ["O", 0.5973, 0.7717, 0.8566], ["Ga", 0.9934, 0.1625, 0.7955], ["O", 0.3652, 0.7942, 0.811], ["O", 0.169, 0.3298, 0.6265], ["O", 0.4232, 0.3613, 0.8292], ["O", 0.5269, 0.6498, 0.671], ["O", 0.1537, 0.8399, 0.6249], ["Hf", 0.556, 0.6935, 0.9354], ["Ga", 0.6627, 0.0296, 0.9385], ["Ga", 0.6555, 0.9471, 0.8772], ["Hf", 0.321, 0.9726, 0.9386], ["O", 0.9659, 0.3017, 0.7803], ["O", 0.5357, 0.3598, 0.6792], ["Ga", 0.2009, 0.377, 0.7001], ["O", 0.7187, 0.3203, 0.8186], ["Ga", 0.9189, 0.6481, 0.7936], ["O", 0.7132, 0.7638, 0.7181], ["O", 0.8363, 0.7006, 0.6252], ["O", 0.8561, 0.046, 0.7655], ["Ga", 0.7713, 0.4431, 0.7374], ["O", 0.8311, 0.0409, 0.8642], ["O", 0.8721, 0.6681, 0.963], ["O", 0.2873, 0.7946, 0.9136], ["O", 0.1963, 0.0649, 0.8544], ["O", 0.3148, 0.6391, 0.627], ["O", 0.2731, 0.0467, 0.6682], ["Ga", 0.8244, 0.3578, 0.6461], ["O", 0.8858, 0.9462, 0.8118], ["O", 0.5515, 0.2484, 0.8575], ["Ga", 0.882, 0.3839, 0.7986], ["Ga", 0.6761, 0.6925, 0.644], ["O", 0.0038, 0.9843, 0.9638], ["Ga", 0.1594, 0.4792, 0.6424], ["Ga", 0.3954, 0.8584, 0.7097], ["O", 0.1676, 0.8277, 0.9642], ["Ga", 0.254, 0.6251, 0.927], ["O", 0.6207, 0.7564, 0.8034], ["Ga", 0.0096, 0.8329, 0.9481], ["Ga", 0.4543, 0.3231, 0.713], ["Ga", 0.8811, 0.773, 0.7283], ["Ga", 0.1243, 0.1283, 0.9378], ["O", 0.661, 0.365, 0.9623], ["O", 0.063, 0.8247, 0.8098], ["O", 0.6961, 0.0671, 0.8091], ["O", 0.3512, 0.6624, 0.9602], ["O", 0.0209, 0.1441, 0.9094], ["Ga", 0.1989, 0.6672, 0.8251], ["O", 0.5054, 0.5057, 0.9607], ["O", 0.2962, 0.1525, 0.7239], ["Ga", 0.4636, 0.7574, 0.6522], ["O", 0.1355, 0.9622, 0.923], ["Hf", 0.0278, 0.1034, 0.8686], ["Hf", 0.0514, 0.6371, 0.6927], ["Ga", 0.3701, 0.1779, 0.8387], ["Ga", 0.7219, 0.9383, 0.792], ["Ga", 0.6772, 0.1458, 0.7055], ["O", 0.0856, 0.2699, 0.731], ["O", 0.0012, 0.469, 0.6255], ["O", 0.1105, 0.2696, 0.9636], ["Ga", 0.8976, 0.2027, 0.7422], ["O", 0.6949, 0.2094, 0.6697], ["O", 0.7988, 0.2914, 0.7299], ["Ga", 0.9898, 0.3122, 0.9445], ["O", 0.3811, 0.4504, 0.7154], ["O", 0.687, 0.5641, 0.8619], ["O", 0.697, 0.6738, 0.9168], ["O", 0.6729, 0.3445, 0.625], ["O", 0.1947, 0.7823, 0.8572], ["Ga", 0.642, 0.4274, 0.8342], ["Ga", 0.5231, 0.3509, 0.6427], ["O", 0.691, 0.1501, 0.9078], ["O", 0.4406, 0.7377, 0.7241], ["Ga", 0.833, 0.4925, 0.9467]]}, "structure_after_r2scan": {"lattice_angstrom": [[9.567, 5.524, 0.0], [-9.567, 5.524, 0.0], [0.0, 0.0, 47.737]], "sites_fractional": [["Ga", 0.002, 0.498, 0.5875], ["Ga", 0.1651, 0.8329, 0.5868], ["Ga", 0.0052, 0.0022, 0.5886], ["Ga", 0.1684, 0.3322, 0.5877], ["Ga", 0.3337, 0.6643, 0.5881], ["Ga", 0.3369, 0.1725, 0.5867], ["Ga", 0.506, 0.503, 0.5879], ["Ga", 0.6612, 0.8306, 0.5869], ["Ga", 0.4966, 0.0005, 0.587], ["Ga", 0.6698, 0.3353, 0.5864], ["Ga", 0.8339, 0.6692, 0.5868], ["Ga", 0.8337, 0.1677, 0.5879], ["N", 0.1677, 0.6658, 0.5745], ["N", 0.3324, 0.0027, 0.5743], ["N", 0.1681, 0.1675, 0.574], ["N", 0.3367, 0.4996, 0.5747], ["N", 0.4957, 0.8336, 0.574], ["N", 0.5042, 0.3363, 0.5735], ["N", 0.668, 0.6686, 0.5732], ["N", 0.8342, 0.9991, 0.5759], ["N", 0.6655, 0.1655, 0.574], ["N", 0.8376, 0.5029, 0.5744], ["N", 0.0006, 0.8355, 0.5737], ["N", 0.001, 0.3309, 0.5738], ["Ga", 0.1669, 0.6664, 0.5336], ["Ga", 0.3333, 0.0005, 0.5333], ["Ga", 0.1666, 0.1668, 0.5333], ["Ga", 0.334, 0.4999, 0.5337], ["Ga", 0.499, 0.8331, 0.5333], ["Ga", 0.5006, 0.3341, 0.5331], ["Ga", 0.6667, 0.6666, 0.533], ["Ga", 0.8338, 1.0, 0.5341], ["Ga", 0.6665, 0.1663, 0.5333], ["Ga", 0.8343, 0.5008, 0.5334], ["Ga", 0.9999, 0.8339, 0.5333], ["Ga", 0.0002, 0.3328, 0.5333], ["N", 0.0, 0.5, 0.5199], ["N", 0.1667, 0.8333, 0.5199], ["N", 0.0, 0.0, 0.5199], ["N", 0.1667, 0.3333, 0.5199], ["N", 0.3333, 0.6667, 0.5199], ["N", 0.3333, 0.1667, 0.5199], ["N", 0.5, 0.5, 0.5199], ["N", 0.6667, 0.8333, 0.5199], ["N", 0.5, 0.0, 0.5199], ["N", 0.6667, 0.3333, 0.5199], ["N", 0.8333, 0.6667, 0.5199], ["N", 0.8333, 0.1667, 0.5199], ["Ga", 0.0, 0.5, 0.4789], ["Ga", 0.1667, 0.8333, 0.4789], ["Ga", 0.0, 0.0, 0.4789], ["Ga", 0.1667, 0.3333, 0.4789], ["Ga", 0.3333, 0.6667, 0.4789], ["Ga", 0.3333, 0.1667, 0.4789], ["Ga", 0.5, 0.5, 0.4789], ["Ga", 0.6667, 0.8333, 0.4789], ["Ga", 0.5, 0.0, 0.4789], ["Ga", 0.6667, 0.3333, 0.4789], ["Ga", 0.8333, 0.6667, 0.4789], ["Ga", 0.8333, 0.1667, 0.4789], ["N", 0.1667, 0.6667, 0.4655], ["N", 0.3333, 1.0, 0.4655], ["N", 0.1667, 0.1667, 0.4655], ["N", 0.3333, 0.5, 0.4655], ["N", 0.5, 0.8333, 0.4655], ["N", 0.5, 0.3333, 0.4655], ["N", 0.6667, 0.6667, 0.4655], ["N", 0.8333, 1.0, 0.4655], ["N", 0.6667, 0.1667, 0.4655], ["N", 0.8333, 0.5, 0.4655], ["N", 0.0, 0.8333, 0.4655], ["N", 1.0, 0.3333, 0.4655], ["Ga", 0.1667, 0.6667, 0.4245], ["Ga", 0.3333, 1.0, 0.4245], ["Ga", 0.1667, 0.1667, 0.4245], ["Ga", 0.3333, 0.5, 0.4245], ["Ga", 0.5, 0.8333, 0.4245], ["Ga", 0.5, 0.3333, 0.4245], ["Ga", 0.6667, 0.6667, 0.4245], ["Ga", 0.8333, 1.0, 0.4245], ["Ga", 0.6667, 0.1667, 0.4245], ["Ga", 0.8333, 0.5, 0.4245], ["Ga", 0.0, 0.8333, 0.4245], ["Ga", 1.0, 0.3333, 0.4245], ["N", 0.0, 0.5, 0.4111], ["N", 0.1667, 0.8333, 0.4111], ["N", 0.0, 0.0, 0.4111], ["N", 0.1667, 0.3333, 0.4111], ["N", 0.3333, 0.6667, 0.4111], ["N", 0.3333, 0.1667, 0.4111], ["N", 0.5, 0.5, 0.4111], ["N", 0.6667, 0.8333, 0.4111], ["N", 0.5, 0.0, 0.4111], ["N", 0.6667, 0.3333, 0.4111], ["N", 0.8333, 0.6667, 0.4111], ["N", 0.8333, 0.1667, 0.4111], ["Ga", 0.0, 0.5, 0.3701], ["Ga", 0.1667, 0.8333, 0.3701], ["Ga", 0.0, 0.0, 0.3701], ["Ga", 0.1667, 0.3333, 0.3701], ["Ga", 0.3333, 0.6667, 0.3701], ["Ga", 0.3333, 0.1667, 0.3701], ["Ga", 0.5, 0.5, 0.3701], ["Ga", 0.6667, 0.8333, 0.3701], ["Ga", 0.5, 0.0, 0.3701], ["Ga", 0.6667, 0.3333, 0.3701], ["Ga", 0.8333, 0.6667, 0.3701], ["Ga", 0.8333, 0.1667, 0.3701], ["N", 0.1667, 0.6667, 0.3567], ["N", 0.3333, 1.0, 0.3567], ["N", 0.1667, 0.1667, 0.3567], ["N", 0.3333, 0.5, 0.3567], ["N", 0.5, 0.8333, 0.3567], ["N", 0.5, 0.3333, 0.3567], ["N", 0.6667, 0.6667, 0.3567], ["N", 0.8333, 1.0, 0.3567], ["N", 0.6667, 0.1667, 0.3567], ["N", 0.8333, 0.5, 0.3567], ["N", 0.0, 0.8333, 0.3567], ["N", 1.0, 0.3333, 0.3567], ["H", 0.3333, 1.0, 0.3354], ["H", 0.1667, 0.1667, 0.3354], ["H", 0.3333, 0.5, 0.3354], ["H", 0.5, 0.8333, 0.3354], ["H", 0.6667, 0.6667, 0.3354], ["H", 0.6667, 0.1667, 0.3354], ["H", 0.8333, 0.5, 0.3354], ["H", 0.0, 0.8333, 0.3354], ["H", 1.0, 0.3333, 0.3354], ["Ga", 0.9965, 0.4939, 0.0004], ["Ga", 0.1656, 0.8309, 0.0024], ["Ga", 0.0002, 0.0022, 0.0022], ["Ga", 0.1634, 0.3291, 0.0003], ["Ga", 0.3339, 0.6677, 0.9986], ["Ga", 0.3363, 0.1663, 0.0013], ["Ga", 0.5013, 0.5053, 0.9996], ["Ga", 0.6679, 0.8377, 0.0014], ["Ga", 0.5012, 0.9996, 0.999], ["Ga", 0.6649, 0.3363, 0.0], ["Ga", 0.8358, 0.6686, 0.0014], ["Ga", 0.8328, 0.1663, 0.9984], ["N", 0.1648, 0.6622, 0.0129], ["N", 0.3353, 0.999, 0.0136], ["N", 0.1706, 0.1668, 0.0141], ["N", 0.3312, 0.4994, 0.0125], ["N", 0.4972, 0.8339, 0.0138], ["N", 0.4991, 0.3368, 0.0136], ["N", 0.6686, 0.669, 0.0135], ["N", 0.8346, 0.0044, 0.0141], ["N", 0.6664, 0.1683, 0.0122], ["N", 0.8334, 0.5003, 0.014], ["N", 0.0008, 0.8347, 0.0148], ["N", 0.9975, 0.3297, 0.0139], ["Ga", 0.1667, 0.6653, 0.0541], ["Ga", 0.3344, 0.0001, 0.0545], ["Ga", 0.1675, 0.1671, 0.0547], ["Ga", 0.3329, 0.5, 0.0538], ["Ga", 0.4989, 0.8334, 0.0542], ["Ga", 0.5, 0.3342, 0.0543], ["Ga", 0.6668, 0.6668, 0.0544], ["Ga", 0.8334, 0.0012, 0.0546], ["Ga", 0.6668, 0.1667, 0.0536], ["Ga", 0.8334, 0.4999, 0.0545], ["Ga", 0.9999, 0.8334, 0.0551], ["Ga", 0.9992, 0.3323, 0.0543], ["N", 0.0, 0.5, 0.0678], ["N", 0.1667, 0.8333, 0.0678], ["N", 0.0, 0.0, 0.0678], ["N", 0.1667, 0.3333, 0.0678], ["N", 0.3333, 0.6667, 0.0678], ["N", 0.3333, 0.1667, 0.0678], ["N", 0.5, 0.5, 0.0678], ["N", 0.6667, 0.8333, 0.0678], ["N", 0.5, 0.0, 0.0678], ["N", 0.6667, 0.3333, 0.0678], ["N", 0.8333, 0.6667, 0.0678], ["N", 0.8333, 0.1667, 0.0678], ["Ga", 0.0, 0.5, 0.1088], ["Ga", 0.1667, 0.8333, 0.1088], ["Ga", 0.0, 0.0, 0.1088], ["Ga", 0.1667, 0.3333, 0.1088], ["Ga", 0.3333, 0.6667, 0.1088], ["Ga", 0.3333, 0.1667, 0.1088], ["Ga", 0.5, 0.5, 0.1088], ["Ga", 0.6667, 0.8333, 0.1088], ["Ga", 0.5, 0.0, 0.1088], ["Ga", 0.6667, 0.3333, 0.1088], ["Ga", 0.8333, 0.6667, 0.1088], ["Ga", 0.8333, 0.1667, 0.1088], ["N", 0.1667, 0.6667, 0.1222], ["N", 0.3333, 1.0, 0.1222], ["N", 0.1667, 0.1667, 0.1222], ["N", 0.3333, 0.5, 0.1222], ["N", 0.5, 0.8333, 0.1222], ["N", 0.5, 0.3333, 0.1222], ["N", 0.6667, 0.6667, 0.1222], ["N", 0.8333, 1.0, 0.1222], ["N", 0.6667, 0.1667, 0.1222], ["N", 0.8333, 0.5, 0.1222], ["N", 0.0, 0.8333, 0.1222], ["N", 1.0, 0.3333, 0.1222], ["Ga", 0.1667, 0.6667, 0.1632], ["Ga", 0.3333, 1.0, 0.1632], ["Ga", 0.1667, 0.1667, 0.1632], ["Ga", 0.3333, 0.5, 0.1632], ["Ga", 0.5, 0.8333, 0.1632], ["Ga", 0.5, 0.3333, 0.1632], ["Ga", 0.6667, 0.6667, 0.1632], ["Ga", 0.8333, 1.0, 0.1632], ["Ga", 0.6667, 0.1667, 0.1632], ["Ga", 0.8333, 0.5, 0.1632], ["Ga", 0.0, 0.8333, 0.1632], ["Ga", 1.0, 0.3333, 0.1632], ["N", 0.0, 0.5, 0.1766], ["N", 0.1667, 0.8333, 0.1766], ["N", 0.0, 0.0, 0.1766], ["N", 0.1667, 0.3333, 0.1766], ["N", 0.3333, 0.6667, 0.1766], ["N", 0.3333, 0.1667, 0.1766], ["N", 0.5, 0.5, 0.1766], ["N", 0.6667, 0.8333, 0.1766], ["N", 0.5, 0.0, 0.1766], ["N", 0.6667, 0.3333, 0.1766], ["N", 0.8333, 0.6667, 0.1766], ["N", 0.8333, 0.1667, 0.1766], ["Ga", 0.0, 0.5, 0.2176], ["Ga", 0.1667, 0.8333, 0.2176], ["Ga", 0.0, 0.0, 0.2176], ["Ga", 0.1667, 0.3333, 0.2176], ["Ga", 0.3333, 0.6667, 0.2176], ["Ga", 0.3333, 0.1667, 0.2176], ["Ga", 0.5, 0.5, 0.2176], ["Ga", 0.6667, 0.8333, 0.2176], ["Ga", 0.5, 0.0, 0.2176], ["Ga", 0.6667, 0.3333, 0.2176], ["Ga", 0.8333, 0.6667, 0.2176], ["Ga", 0.8333, 0.1667, 0.2176], ["N", 0.1667, 0.6667, 0.231], ["N", 0.3333, 1.0, 0.231], ["N", 0.1667, 0.1667, 0.231], ["N", 0.3333, 0.5, 0.231], ["N", 0.5, 0.8333, 0.231], ["N", 0.5, 0.3333, 0.231], ["N", 0.6667, 0.6667, 0.231], ["N", 0.8333, 1.0, 0.231], ["N", 0.6667, 0.1667, 0.231], ["N", 0.8333, 0.5, 0.231], ["N", 0.0, 0.8333, 0.231], ["N", 1.0, 0.3333, 0.231], ["H", 0.3333, 1.0, 0.2524], ["H", 0.1667, 0.1667, 0.2524], ["H", 0.3333, 0.5, 0.2524], ["H", 0.5, 0.8333, 0.2524], ["H", 0.6667, 0.6667, 0.2524], ["H", 0.6667, 0.1667, 0.2524], ["H", 0.8333, 0.5, 0.2524], ["H", 0.0, 0.8333, 0.2524], ["H", 1.0, 0.3333, 0.2524], ["Ga", 0.1285, 0.1286, 0.7375], ["Ga", 0.5138, 0.6334, 0.7103], ["Ga", 0.7204, 0.5634, 0.9007], ["O", 0.3917, 0.0778, 0.8168], ["O", 0.4956, 0.0391, 0.7149], ["O", 0.8269, 0.8383, 0.6654], ["O", 0.9018, 0.6116, 0.7214], ["O", 0.1206, 0.4544, 0.9192], ["O", 0.8589, 0.4861, 0.7726], ["O", 0.3603, 0.1664, 0.962], ["O", 0.8216, 0.1623, 0.9587], ["O", 0.3555, 0.2133, 0.625], ["O", 0.1603, 0.4976, 0.6814], ["Ga", 0.9852, 0.8412, 0.6452], ["Ga", 0.2026, 0.9718, 0.7039], ["Ga", 0.5748, 0.2327, 0.8933], ["Ga", 0.1124, 0.9, 0.8469], ["O", 0.8717, 0.5523, 0.9113], ["O", 0.9008, 0.4794, 0.6738], ["O", 0.803, 0.074, 0.7097], ["Ga", 0.241, 0.381, 0.8365], ["O", 0.0446, 0.7825, 0.6751], ["Ga", 0.3532, 0.9052, 0.8805], ["Hf", 0.7684, 0.7612, 0.8392], ["Ga", 0.525, 0.0355, 0.8223], ["O", 0.6609, 0.8532, 0.9643], ["O", 0.5715, 0.3839, 0.9105], ["O", 0.0306, 0.9489, 0.7199], ["Ga", 0.7584, 0.9093, 0.6919], ["O", 0.0596, 0.2247, 0.83], ["O", 0.4977, 0.0095, 0.9592], ["O", 0.3004, 0.2936, 0.9254], ["O", 0.29, 0.5673, 0.8331], ["O", 0.4797, 0.99, 0.6267], ["Ga", 0.4763, 0.3505, 0.9441], ["Ga", 0.6512, 0.0572, 0.6461], ["Ga", 0.3068, 0.9237, 0.6482], ["O", 0.0463, 0.0158, 0.6272], ["O", 0.1626, 0.221, 0.6795], ["O", 0.6023, 0.8995, 0.9138], ["O", 0.0401, 0.5779, 0.8117], ["Ga", 0.2582, 0.4107, 0.906], ["O", 0.3867, 0.6011, 0.9086], ["O", 0.9634, 0.4531, 0.9622], ["O", 0.596, 0.4027, 0.7374], ["O", 0.8094, 0.1742, 0.626], ["Ga", 0.4733, 0.7139, 0.8254], ["O", 0.1914, 0.3255, 0.873], ["O", 0.6123, 0.7958, 0.624], ["O", 0.3377, 0.8021, 0.6703], ["O", 0.3995, 0.0707, 0.9004], ["Ga", 0.1942, 0.1717, 0.6461], ["Ga", 0.013, 0.9289, 0.7871], ["O", 0.6156, 0.9184, 0.6713], ["O", 0.1135, 0.111, 0.7767], ["O", 0.9464, 0.8789, 0.8617], ["O", 0.2115, 0.8171, 0.7173], ["O", 0.915, 0.7714, 0.7663], ["O", 0.5195, 0.976, 0.8614], ["O", 0.5504, 0.512, 0.6257], ["O", 0.7814, 0.6113, 0.8156], ["O", 0.602, 0.7709, 0.856], ["Ga", 0.9796, 0.1503, 0.7961], ["O", 0.3901, 0.8126, 0.8138], ["O", 0.1714, 0.3268, 0.6266], ["O", 0.3856, 0.3628, 0.8253], ["O", 0.5258, 0.6442, 0.671], ["O", 0.1543, 0.8361, 0.6249], ["Hf", 0.5583, 0.7087, 0.9362], ["Ga", 0.6606, 0.0575, 0.9369], ["Ga", 0.6523, 0.9368, 0.8767], ["Hf", 0.3196, 0.9865, 0.9386], ["O", 0.9645, 0.2939, 0.7796], ["O", 0.5263, 0.3454, 0.679], ["Ga", 0.1996, 0.3719, 0.7001], ["O", 0.7634, 0.3289, 0.8255], ["Ga", 0.9336, 0.6521, 0.7929], ["O", 0.7131, 0.758, 0.7181], ["O", 0.8361, 0.6992, 0.6249], ["O", 0.8475, 0.0358, 0.7642], ["Ga", 0.7697, 0.4364, 0.7385], ["O", 0.8281, 0.0467, 0.8656], ["O", 0.8732, 0.6732, 0.963], ["O", 0.2858, 0.808, 0.9142], ["O", 0.2009, 0.0872, 0.8554], ["O", 0.3148, 0.6358, 0.627], ["O", 0.2632, 0.0385, 0.6681], ["Ga", 0.8246, 0.3514, 0.6463], ["O", 0.8808, 0.9424, 0.8104], ["O", 0.5533, 0.284, 0.8574], ["Ga", 0.9001, 0.39, 0.7993], ["Ga", 0.6761, 0.6895, 0.6442], ["O", 0.0054, 0.9912, 0.964], ["Ga", 0.1603, 0.475, 0.6425], ["Ga", 0.3933, 0.853, 0.7099], ["O", 0.1674, 0.8388, 0.9636], ["Ga", 0.2542, 0.638, 0.9275], ["O", 0.6196, 0.7392, 0.8025], ["Ga", 0.0067, 0.8398, 0.9474], ["Ga", 0.4516, 0.3172, 0.7133], ["Ga", 0.881, 0.7671, 0.7282], ["Ga", 0.1272, 0.1405, 0.9387], ["O", 0.6587, 0.3721, 0.9623], ["O", 0.0744, 0.8373, 0.81], ["O", 0.668, 0.0389, 0.8051], ["O", 0.3529, 0.6766, 0.9603], ["O", 0.0147, 0.1664, 0.9126], ["Ga", 0.2126, 0.6908, 0.8262], ["O", 0.506, 0.5184, 0.9605], ["O", 0.2934, 0.1472, 0.7244], ["Ga", 0.4628, 0.7524, 0.6525], ["O", 0.1336, 0.9754, 0.9223], ["Hf", 0.0251, 0.1155, 0.8703], ["Hf", 0.0495, 0.6304, 0.6932], ["Ga", 0.3763, 0.2046, 0.8381], ["Ga", 0.713, 0.9186, 0.7893], ["Ga", 0.6748, 0.141, 0.7055], ["O", 0.0828, 0.2654, 0.7305], ["O", 0.0016, 0.4644, 0.6256], ["O", 0.1138, 0.2782, 0.9637], ["Ga", 0.8947, 0.1965, 0.742], ["O", 0.6931, 0.2037, 0.6696], ["O", 0.7951, 0.2848, 0.7302], ["Ga", 0.9886, 0.305, 0.9413], ["O", 0.3797, 0.4451, 0.7154], ["O", 0.7094, 0.5791, 0.863], ["O", 0.7074, 0.7023, 0.9169], ["O", 0.675, 0.3431, 0.6251], ["O", 0.2025, 0.8019, 0.857], ["Ga", 0.6992, 0.4426, 0.8382], ["Ga", 0.524, 0.3474, 0.6426], ["O", 0.6962, 0.193, 0.9105], ["O", 0.4403, 0.7332, 0.7241], ["Ga", 0.8339, 0.4944, 0.9468]]}, "definitions": "The barrier for holes is the channel's valence edge less the insulator's, and that for electrons is the insulator's conduction edge less the channel's. By our own rule, the glass's valence edge passes over one filled level for every 20 anions, which in oxides usually puts it 0.2 to 0.7 eV under the highest, and with nitrogen can put it further. Its conduction edge passes over up to as many empty levels that are spread over fewer than ten atoms.", "run_times": ["r²SCAN and HSE06 on the channel's crystal (4 atoms): 11 s on 16 vCPUs (Intel Xeon).", "melt, quench and vibrations of the glass with PET-MAD, 6 runs (120 atoms): 2,593 to 2,874 s each on 4 vCPUs (AMD EPYC).", "r²SCAN relaxation of the glass in the DFT code, 6 runs (120 atoms): 208 to 909 s each on 16 vCPUs (AMD EPYC, Intel Xeon).", "levels of the glass in the DFT code, once with HSE06 and twice with dielectric-dependent PBE0, 6 runs (120 atoms): 415 to 1,217 s each on 16 vCPUs (AMD EPYC, Intel Xeon).", "melt and quench of the insulator on the channel with PET-MAD, 10 runs (302 atoms): 1,265 to 1,930 s each on 16 vCPUs (AMD EPYC).", "r²SCAN relaxation of the stack in the DFT code, 10 runs (392 atoms): 365 to 1,472 s each on 16 vCPUs (AMD EPYC, Intel Xeon)."]}